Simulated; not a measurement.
{"reaction": "[SnCl₄(H₂O)₂] + 2 e⁻ ⇌ [SnCl₄]²⁻ + 2 H₂O", "what": "Reduction of Sn(IV) with 4 × chloride, at a net charge of 0, to Sn(II), with no proton", "ligand": {"name": "chloride", "as_a_neutral_molecule": "HCl", "SMILES_without_its_movable_protons,_and_with_its_donors_numbered": "[Cl-:1]"}, "about": "An equilibrium in water at 25 °C and infinite dilution, of the sort that decides what wet etches, cleans and polishes dissolve and keep in solution. A complex here has one central atom, and is given in its lowest form found, with whatever number of bound waters that has. Ions and ligands are crossed to fill series, so many of these species would really precipitate, polymerise or react further, or form too slowly to be seen, and none of that is considered.", "series": ["Reduction of M(IV) with 4 × chloride, at a net charge of 0, to M(II), with no proton", "Reduction of Sn(IV) with 4 × L, at a net charge of 0, to Sn(II), with no proton", "Reduction of Sn(IV) with n × chloride, at a net charge of 0, to Sn(II), with no proton", "Reduction of Sn(IV) with 4 × chloride, at a net charge of q, to Sn(II), with no proton"], "method": {"solvent": "There are two models of the water, both inside a continuum. The fuller one gives each solute 12 explicit outer waters, beyond any that are bound to its centre. The other has no outer waters. The continuum has no hydrogen bonds, and hydrates small or highly charged ions too weakly, so without outer waters a reaction that neutralises charge is often too favourable by many powers of ten.", "structures": "The learned potential OrbMol-v2, with a cheap continuum and corrections from DFT, searched the number of bound waters, the donors, the protons' places, the shape and the conformation. The lowest forms were then relaxed in B3LYP-D4 by PySCF, in C-PCM water with SMD's radii, with def2-SVP on H to F, def2-TZVP on heavier atoms (less the main groups' f functions), and diffuse functions on N, chalcogens and halogens. They were ranked by their free energy in ωB97M-V, the main method, less 8 kJ/mol for each bound water, which is our estimate of its gain from outer waters. The lowest was given outer waters, as were any close second and any likely form with one or two more bound waters, which may last only among outer ones. The lowest of those was then taken, by that method and the potential's vibrations, or by DFT's own where those were in doubt. It's used in every method. The model with no outer waters uses the form from which that cluster was begun, which needn't be its own lowest. Except under its clusters, a species is described below as it is with no outer waters.", "outer_waters": "The learned potential searched about 250 arrangements of the outer waters on that form, and B3LYP-D4 relaxed the whole of the likeliest cluster in which the solute keeps its protons and ligands. Its vibrations are from one-sided differences of DFT's forces, less the potential's estimate of their anharmonic error. A solute X has the chemical potential of X(H₂O)₁₂, less that of (H₂O)₁₂ at a twelfth of the liquid's concentration. One minimum so stands for the liquid's many arrangements. Bound waters may come off as it relaxes, which leaves more than 12 outer ones, and those further ones are subtracted at water's own chemical potential. The solute's conformation isn't searched again among the waters, so it may keep an inner hydrogen bond that they would really open. A free ligand, or an ion with only water's ligands, usually has the mean of two or three independent searches. Any CCSD(T) value with outer waters is ωB97M-V's, plus what CCSD(T) changes in the reaction without them, in which each proton is for this counted as H₃O⁺ less H₂O. There is none if a species has another form among the waters.", "free_energies": "All methods share the terms for nuclear motion: a rigid rotor with B3LYP-D4's unscaled harmonic vibrations, from differences of its forces, with Grimme's free-rotor entropy for modes under about 100 cm⁻¹. Small imaginary wavenumbers, which waters' nearly free turns often give, count as real. The terms include the spin's multiplicity and the symmetry number, which for a complex and its clusters is that of its donors on the nearest ideal polyhedron, halved if it's chiral and its ligand isn't. A linear complex has the whole molecule's, if that is larger. Other forms, conformers and orbital degeneracy aren't counted. Solutes are at 1 mol/L, and water is the pure liquid.", "energies": "Final energies are single points by PySCF, in the def2-TZVPD basis with density fitting, in SMD's continuum of water at 25 °C, with SMD18's radii for Br and I and at least 2 Å for each metal. Elements past Kr have def2's scalar-relativistic core potentials, and there is no other relativity, no spin–orbit coupling and no counterpoise correction. The second continuum is C-PCM, with 1.2 times the van der Waals radii (1.32 Å for H, and at least 2.4 Å for metals) and no surface tensions. The values in a vacuum are on the same structures. There most ions with two or more negative charges don't bind their last electrons, which only the basis holds in. CCSD(T) is a composite estimate of its basis limit in a vacuum, with ωB97M-V's solvation energy added: Hartree–Fock in quadruple zeta, MP2's correlation extrapolated from triple and quadruple zeta (both by PySCF), and Psi4's DLPNO-CCSD(T) less its local MP2 in triple zeta, with its normal cut-offs, but for a tight one on pairs and looser ones on triples. The bases are jun-cc-pV(n+d)Z for H, B to F and Al to Cl, cc-pwCVnZ for the d block, and aug-cc-pwCVnZ less its highest diffuse shell for the heavier p block, with core potentials from Cu on. The d block's outer cores and the heavier p block's d shells are correlated, and other cores are frozen. On 14 small reactions of ours, the local approximation was 0.014 eV (0.6% of their mean size) from canonical CCSD(T) on average, and at most 0.04 eV (3%), and bound every complex a little too weakly.", "water": "With outer waters, a water molecule's chemical potential is the step from (H₂O)₁₂ to (H₂O)₁₃, by the means of about 16 searches of each. Without them, it's that of one molecule in the continuum, at 55.34 mol/L.", "protons": "With outer waters, the proton's chemical potential is calculated, as the step from (H₂O)₁₂ to H⁺(H₂O)₁₂. Without them it isn't calculated: its hydration free energy is −1112.5 kJ/mol, which Tissandier and colleagues derived from measurements (as given by Kelly, Cramer and Truhlar, J. Phys. Chem. B 111, 408).", "electrons": "The electron is at the standard hydrogen electrode, with H₂ gas at 1 bar calculated in the same method.", "properties": "Charges, spins and Wiberg's bond orders are of ωB97M-V's orbitals in SMD, in intrinsic atomic orbitals that are built on the free atoms' Hartree–Fock orbitals. The frontier levels are that calculation's too, where the lowest empty one is often a diffuse state, and the dipole is about the centre of mass.", "tests": "Of 464 species that were searched again with twice the starts, 13 came out over 14 kJ/mol lower with outer waters, which is 2.5 powers of ten in a constant, and 13 as much higher. The largest fall was 25 kJ/mol. Of 925 searches of outer waters on ions that had several, 1 ended over 25 kJ/mol above their middle one, or the lower of two. Such a stray is left out, but wouldn't be noticed in a complex with a ligand, which nearly always has only one. In 189 reactions with no outer waters, ωB97M-V/def2-QZVPPD was 2.9 kJ/mol from the main method on average (4.2% of their free energies' mean size). In 189 reactions with no outer waters, ωB97M-V by Psi4 was 0.9 kJ/mol from the main method on average (1.3% of their free energies' mean size).", "runs": "The runs below include those on rival forms, whose warnings needn't apply to the forms that are used."}, "results": [{"model": "with 12 outer waters", "equation": "[SnCl₄(H₂O)₂] + 2 e⁻ ⇌ [SnCl₄]²⁻ + 2 H₂O", "known_error": "Against 76 potentials that were measured, or follow from measured constants, ωB97M-V's values with 12 outer waters were 0.20 V off on average (34% of their mean size), with a mean error of +0.12. The other methods' average misses were: PBE0-D3(BJ) 0.19, r²SCAN-D4 0.31, CCSD(T) 0.08 (on 12). Between like-charged cases that differ only in the ion or the ligand, the 104 changes were off by 35% of their measured mean size, and 96% of the 83 of 0.2 V or more had the right sign. Within one oxidation state, the 46 changes were off by 14% of their measured mean size, and 100% of the 35 of 0.2 V or more had the right sign. The check of ωB97M-V, whose marks were 0.3 V, 50% and 85%, was passed. For the 2 with this case's charges, the mean error was −0.18. For the 4 with this ion, the mean error was −0.08. For the 6 with this ligand, the mean error was +0.02, with a standard deviation of 0.19.", "scatter": "Independent searches of one solute's outer waters scatter by about 6 kJ/mol, which here is a standard deviation of about 0.04 in the value.", "standard potential against the hydrogen electrode, in V": {"ωB97M-V": -0.01, "PBE0-D3(BJ)": 0.14, "r²SCAN-D4": -0.02, "CCSD(T)": -0.07}, "agreement": "The 4 methods differ in sign, and span 0.21. They share the structures and the model of the water, whose errors aren't in that spread."}, {"model": "with no outer waters", "equation": "[SnCl₄(H₂O)₂] + 2 e⁻ ⇌ [SnCl₄]²⁻ + 2 H₂O", "known_error": "Against 76 potentials that were measured, or follow from measured constants, ωB97M-V's values with no outer waters were 0.47 V off on average (83% of their mean size), with a mean error of +0.43. The other methods' average misses were: PBE0-D3(BJ) 0.36, r²SCAN-D4 0.27, LC-ωPBE-D3(BJ) 0.44, CCSD(T) 0.29 (on 12). Between like-charged cases that differ only in the ion or the ligand, the 104 changes were off by 29% of their measured mean size, and 99% of the 83 of 0.2 V or more had the right sign. Within one oxidation state, the 46 changes were off by 18% of their measured mean size, and 100% of the 35 of 0.2 V or more had the right sign. The check of ωB97M-V, whose marks were 0.3 V, 50% and 85%, was missed. For the 2 with this case's charges, the mean error was −0.12. For the 4 with this ion, the mean error was +0.70. For the 6 with this ligand, the mean error was +0.51, with a standard deviation of 0.38.", "standard potential against the hydrogen electrode, in V": {"ωB97M-V": 0.27, "PBE0-D3(BJ)": 0.17, "r²SCAN-D4": 0.1, "LC-ωPBE-D3(BJ)": -0.02, "CCSD(T)": 0.11}, "agreement": "The 5 methods differ in sign, and span 0.29, or 107% of ωB97M-V's value. They share the structures and the model of the water, whose errors aren't in that spread.", "in_another_continuum": {"ωB97M-V in C-PCM": 0.46}}], "free_energy's_parts_kJ_per_mol, with H₂ as the reductant": {"ωB97M-V energy in a vacuum": 2915.0, "ωB97M-V SMD solvation": -631.1, "the protons' cited hydration": -2225.1, "B3LYP-D4 nuclear motion, with spin and symmetry": -110.3, "total with no outer waters": -51.5, "ωB97M-V change to the model with outer waters": 53.9, "total with 12 outer waters": 2.4}, "second_search": {"about": "The species were searched again, with twice the starts and other random numbers, and their outer waters once more. The record's other values are the first search's.", "equation": "[SnCl₄(H₂O)₂] + 2 e⁻ ⇌ [SnCl₄]²⁻ + 2 H₂O", "ωB97M-V's standard potential against the hydrogen electrode, in V": {"with 12 outer waters": 0.0, "with no outer waters": 0.25}, "ωB97M-V_free_energy_above_the_first_search's_form_with_no_outer_waters_kJ_per_mol": {"[SnCl₄(H₂O)₂]": -2.8, "[SnCl₄]²⁻": 0.0}}, "species": [{"species": "[SnCl₄(H₂O)₂]", "spin": "singlet", "coordination_number": 6, "shape": "octahedral", "opposite_each_other": ["Cl and Cl", "Cl and H₂O", "Cl and H₂O"], "bonds_to_the_centre": [{"donor": "Cl", "B3LYP-D4_lengths_Å": [2.405, 2.409, 2.41, 2.414], "ωB97M-V_bond_orders": [0.69, 0.68, 0.69, 0.68]}, {"donor": "H₂O", "B3LYP-D4_lengths_Å": [2.272, 2.273], "ωB97M-V_bond_orders": [0.28, 0.28]}], "ωB97M-V_charges_e": {"Sn": 1.45, "Cl, on average": -0.46, "H₂O, on average": 0.2}, "most_positive_proton": {"on": "O", "ωB97M-V_charge_e": 0.449, "B3LYP-D4_bond_length_Å": 0.975}, "ωB97M-V_levels_eV": {"highest filled": -10.76, "lowest empty": -0.866}, "ωB97M-V_dipole_D": 12.02, "ωB97M-V_SMD_solvation_energy_kJ_per_mol": -114.5, "CCSD_T1_diagnostic": 0.0115, "B3LYP-D4_zero_point_energy_kJ_per_mol": 144.0, "symmetry_number": 2, "searched": {"relaxations by the learned potential": 352, "constitutions ranked by DFT": 11, "forms that DFT began to relax": 9}, "B3LYP-D4_harmonic_wavenumbers_cm⁻¹": "91 96 108 132 134 140 152 159 171 193 205 253 273 309 316 328 330 516 562 711 751 1581 1622 3696 3700 3770 3774", "B3LYP-D4_atoms_Å": "Sn 0.000 0.000 0.000; Cl 0.333 2.385 0.175; Cl 0.489 -0.101 -2.357; Cl -0.948 -2.212 0.112; Cl 2.154 -0.603 0.883; O -2.157 0.603 -0.383; O -0.745 0.134 2.144; H -1.713 0.213 2.234; H -2.300 1.463 -0.820; H -0.371 0.860 2.676; H -2.717 -0.041 -0.855", "its_clusters_with_outer_waters": [{"hydrogen_bonds_given_to_the_outer_waters": 4, "hydrogen_bonds_taken_from_them": 1, "ωB97M-V_charge_on_them_e": 0.41, "B3LYP-D4_bonds_to_the_centre_Å": {"Cl": [2.436, 2.438, 2.44, 2.442], "H₂O": [2.16, 2.18]}, "ωB97M-V_chemical_potential_less_that_with_no_outer_waters_kJ_per_mol": -33.2}], "the_first_cluster's_B3LYP-D4_atoms_Å": "Sn 0.000 0.000 0.000; Cl -0.254 1.937 1.459; Cl -0.940 1.169 -1.924; Cl 0.085 -2.133 -1.175; Cl 2.326 0.546 -0.507; O -1.990 -0.573 0.614; O 0.733 -1.114 1.724; H 0.237 -1.980 1.948; H -2.387 -0.172 1.464; H 0.850 -0.614 2.597; H -2.230 -1.549 0.627; O 1.642 -4.979 1.651; H 1.978 -5.351 2.495; H 2.244 -4.226 1.459; O -4.201 -3.134 3.102; H -4.733 -3.928 3.260; H -3.439 -3.203 3.727; O 2.642 -1.442 5.587; H 3.069 -2.149 5.031; H 2.119 -1.920 6.248; O -2.715 -3.103 0.849; H -3.087 -3.592 0.100; H -3.367 -3.170 1.598; O 1.027 0.027 4.050; H 1.350 0.942 4.042; H 1.653 -0.493 4.630; O -3.120 0.340 2.756; H -3.134 1.309 2.743; H -2.560 0.096 3.546; O -0.415 -3.356 2.287; H -1.167 -3.446 1.657; H 0.269 -4.039 2.048; O -1.608 -0.404 4.844; H -1.678 -1.387 4.833; H -0.674 -0.217 4.599; O 3.850 -3.275 4.004; H 3.448 -4.165 4.101; H 3.653 -3.013 3.077; O 3.113 -2.610 1.405; H 2.376 -1.962 1.417; H 3.708 -2.329 0.695; O 2.642 -5.823 4.143; H 3.238 -6.588 4.174; H 1.992 -5.982 4.846; O -1.861 -3.146 4.565; H -1.652 -3.790 5.258; H -1.240 -3.330 3.815"}, {"species": "[SnCl₄]²⁻", "spin": "singlet", "coordination_number": 4, "shape": "distorted seesaw", "bonds_to_the_centre": [{"donor": "Cl", "B3LYP-D4_lengths_Å": [2.58, 2.581, 2.855, 2.859], "ωB97M-V_bond_orders": [0.62, 0.62, 0.37, 0.37]}], "ωB97M-V_charges_e": {"Sn": 0.75, "Cl, on average": -0.69}, "ωB97M-V_levels_eV": {"highest filled": -7.841, "lowest empty": 0.774}, "ωB97M-V_dipole_D": 3.88, "ωB97M-V_SMD_solvation_energy_kJ_per_mol": -684.0, "CCSD_T1_diagnostic": 0.0121, "B3LYP-D4_zero_point_energy_kJ_per_mol": 6.2, "symmetry_number": 2, "searched": {"relaxations by the learned potential": 352, "constitutions ranked by DFT": 10, "forms that DFT began to relax": 13}, "B3LYP-D4_harmonic_wavenumbers_cm⁻¹": "48 53 73 86 99 109 140 204 230", "B3LYP-D4_atoms_Å": "Sn 0.000 0.000 0.000; Cl -1.015 -1.545 1.799; Cl 1.808 0.965 1.569; Cl 1.762 -2.079 -0.864; Cl -1.809 2.097 0.695", "its_clusters_with_outer_waters": [{"hydrogen_bonds_given_to_the_outer_waters": 0, "hydrogen_bonds_taken_from_them": 9, "ωB97M-V_charge_on_them_e": -0.47, "B3LYP-D4_bonds_to_the_centre_Å": {"Cl": [2.587, 2.593, 2.765, 2.997]}, "ωB97M-V_chemical_potential_less_that_with_no_outer_waters_kJ_per_mol": -11.5}], "the_first_cluster's_B3LYP-D4_atoms_Å": "Sn 0.000 0.000 0.000; Cl -0.057 -1.944 1.706; Cl 1.064 1.720 1.622; Cl 2.707 -0.986 -0.827; Cl -2.520 0.806 0.804; O 1.086 -0.306 5.666; H 1.702 -0.585 4.948; H 0.673 0.529 5.338; O -0.840 -2.126 4.940; H -0.663 -2.155 3.982; H -0.175 -1.471 5.276; O -4.703 3.288 4.462; H -4.013 2.605 4.279; H -5.536 2.794 4.479; O -0.108 1.980 4.652; H -1.060 1.786 4.467; H 0.298 1.977 3.765; O -3.903 -1.797 2.078; H -3.485 -1.038 1.616; H -4.841 -1.743 1.835; O -3.383 -1.078 4.730; H -2.486 -1.463 4.882; H -3.631 -1.394 3.831; O 4.476 -0.478 1.812; H 4.499 0.504 1.734; H 3.990 -0.749 1.005; O 4.167 1.775 -1.433; H 5.018 1.583 -1.855; H 3.725 0.901 -1.354; O -2.716 1.439 3.957; H -2.976 0.538 4.293; H -2.629 1.314 2.989; O 2.571 -1.392 3.590; H 1.834 -1.577 2.977; H 3.275 -1.008 3.013; O 4.274 2.267 1.304; H 4.326 2.171 0.324; H 3.314 2.250 1.477; O 0.681 -2.879 -2.484; H -0.178 -2.482 -2.271; H 1.325 -2.326 -1.996"}], "run_times": ["a search by a learned potential (OrbMol-v2, with a cheap continuum), with single points by B3LYP-D4 in C-PCM water in PySCF, 3 runs (3 to 14 atoms): 18 to 114 s each on 8 vCPUs (AMD EPYC, Intel Xeon).", "relaxation of the likeliest forms by B3LYP-D4 in C-PCM water, in PySCF, 7 runs (8 to 14 atoms): 87 to 437 s each on 8 vCPUs (AMD EPYC, Intel Xeon).", "a search by a learned potential (OrbMol-v2, with a cheap continuum), with single points and forces by B3LYP-D4 in C-PCM water in PySCF, 2 runs (11 atoms): 95 to 99 s each on 8 vCPUs (AMD EPYC).", "relaxation of the likeliest forms by B3LYP-D4 in C-PCM water, in PySCF (3 atoms): 17 s on 4 vCPUs (AMD EPYC).", "vibrations by B3LYP-D4 in C-PCM water, in PySCF, 4 runs (2 to 5 atoms): 5 to 106 s each on 4 vCPUs (AMD EPYC, Intel Xeon).", "def2-TZVPD single points in PySCF, in four functionals in SMD water, and in ωB97M-V also in C-PCM and a vacuum, 15 runs (2 to 11 atoms): 5 to 296 s each on 4 vCPUs (AMD EPYC, Intel Xeon).", "vibrations by B3LYP-D4 in C-PCM water, in PySCF, 3 runs (11 atoms): 98 to 180 s each on 16 vCPUs (AMD EPYC, Intel Xeon).", "a search of outer waters by a learned potential (OrbMol-v2, with a cheap continuum), 6 runs (41 to 47 atoms): 516 to 771 s each on 32 vCPUs (AMD EPYC, Intel Xeon).", "relaxation with outer waters by B3LYP-D4 in C-PCM water, in PySCF, 6 runs (41 to 47 atoms): 676 to 1,200 s each on 16 vCPUs (AMD EPYC, Intel Xeon).", "vibrations with outer waters by B3LYP-D4 in C-PCM water, in PySCF, 6 runs (41 to 47 atoms): 1,479 to 2,087 s each on 32 vCPUs (AMD EPYC).", "def2-TZVPD single points in PySCF, in three functionals in SMD water, 4 runs (41 to 47 atoms): 540 to 1,655 s each on 16 vCPUs (AMD EPYC, Intel Xeon).", "a search for forms with more bound waters by a learned potential (OrbMol-v2, with a cheap continuum), with single points by B3LYP-D4 in C-PCM water in PySCF, 2 runs (8 atoms): 18 to 22 s each on 8 vCPUs (AMD EPYC, Intel Xeon).", "a search by a learned potential (OrbMol-v2, with a cheap continuum), with single points by B3LYP-D4 in C-PCM water in PySCF, 2 runs (11 to 14 atoms): 106 to 126 s each on 16 vCPUs (AMD EPYC, Intel Xeon).", "a search by a learned potential (OrbMol-v2, with a cheap continuum), with single points and forces by B3LYP-D4 in C-PCM water in PySCF, 2 runs (11 to 14 atoms): 120 to 127 s each on 16 vCPUs (AMD EPYC, Intel Xeon).", "relaxation by B3LYP-D4 in C-PCM water, in PySCF (2 atoms): 17 s on 4 vCPUs (AMD EPYC)."]}